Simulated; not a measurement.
{"formula": "SrLaZn4", "space_group": "Pmmm", "property": "electric field gradients and quadrupole couplings", "method": {"name": "r²SCAN", "program": "dft", "known_error": "In our tests on 74 crystals, 83 quadrupole couplings of various elements lay typically 10% from the measured ones, and within 25% four times in five, though small ones can be far off."}, "notes": ["The gradients are for atoms at rest. Vzz is the tensor's principal value of largest size. A coupling is the size of eQVzz/h, for the isotope's tabulated quadrupole moment Q (Stone, IAEA, INDC(NDS)-0833, 2021). A site's number counts its element's sites in the structure's order."], "caution": "Some of these results are doubtful; see the notes after them.", "values": {"sites": {"Sr": {"Vzz_1e21_V_per_m2": 1.23, "asymmetry": 0.37, "isotope": "87Sr", "quadrupole_coupling_size_MHz": 9.06, "highest_NQR_line_MHz": 1.49}, "La": {"Vzz_1e21_V_per_m2": -8.89, "asymmetry": 0.23, "Vzz_axis": "along a", "isotope": "139La", "quadrupole_coupling_size_MHz": 44.3, "highest_NQR_line_MHz": 9.44}, "Zn1": {"Vzz_1e21_V_per_m2": 7.07, "asymmetry": 0.25, "isotope": "67Zn", "quadrupole_coupling_size_MHz": 20.9, "highest_NQR_line_MHz": 6.18}, "Zn2": {"Vzz_1e21_V_per_m2": 7.95, "asymmetry": 0.14, "isotope": "67Zn", "quadrupole_coupling_size_MHz": 23.4, "highest_NQR_line_MHz": 7.0}}}, "structure": {"cell": {"a": 4.071, "b": 4.515, "c": 7.827}, "sites": [["Sr", "1a", 0, 0, 0], ["La", "1g", 0, 0.5, 0.5], ["Zn", "2s", 0.5, 0, 0.3357], ["Zn", "2t", 0.5, 0.5, 0.1701]], "relaxed_in": "r²SCAN", "starting_structure": "a calculated one from the Alexandria database"}, "ground_state": {"method": "r²SCAN", "program": "dft", "energy_above_hull_meV_per_atom": 23, "magnetic_order": "none"}, "notes_on_the_results": {"notes": ["At Sr, Zn1 and Zn2, a coarser mesh of k-points may change the gradient by up to a quarter, or by 0.04 × 10²¹ V/m² where it is small.", "The remaining notes are on the crystal's structure and ground state.", "Another structure of this formula, one built by analogy with a form of SrErZn₄, in space group P6/mmm, lies 22 meV per atom below the crystal."]}, "run_times": {"this_property": ["r²SCAN single point with electric field gradients (6 atoms, 2,730 k-points): 16 s on 16 vCPUs (AMD EPYC).", "r²SCAN single point with electric field gradients (6 atoms, 1,296 k-points): 37 s on 4 vCPUs (AMD EPYC).", "Together these used 6.7 vCPU-minutes."]}}